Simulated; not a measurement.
{"formula": "MgMn2Ni9", "space_group": "P4/mmm", "property": "plasma frequency and Fermi velocity", "method": {"name": "r²SCAN", "program": "The DFT code and BoltzTraP2 26.3.1", "known_error": "In our tests on 28 metals, its plasma frequencies missed the measured ones by 13% in the median and were mostly too high, most of all in the magnets Fe and FeSn, at 1.7 and 2.6 times the measured."}, "notes": ["BoltzTraP2 interpolated the bands from 156 irreducible k-points. The sums over the Fermi surface are at 300 K, without spin–orbit coupling. The plasma frequency is Drude's, unscreened. All electrons are taken to have one mean free path λ, which isn't calculated. Correlations that make electrons heavier are left out.", "These are the figures of the magnetic order that is given, and can change much with that order.", "The remaining notes are on the crystal's structure and ground state.", "r²SCAN can give a metal moments that are too large, or that the real one lacks, and can choose the wrong order."], "structure": {"cell": {"a": 3.569, "c": 10.67}, "sites": [["Mg", "1a", 0, 0, 0], ["Mn", "2g", 0, 0, 0.3347], ["Ni", "1c", 0.5, 0.5, 0], ["Ni", "2e", 0, 0.5, 0.5], ["Ni", "2h", 0.5, 0.5, 0.3352], ["Ni", "4i", 0, 0.5, 0.1717]], "relaxed_in": "r²SCAN", "starting_structure": "a calculated one from the Alexandria database"}, "values": {"plasma_frequency_eV": 4.38, "rms_fermi_velocity_1e5_m_per_s": 3.89, "resistivity_times_mean_free_path_1e-16_ohm_m2": 11.6, "lowest_plasma_frequency_eV": 4.25, "highest_plasma_frequency_eV": 4.44, "resistivity_times_mean_free_path_along_best_axis_1e-16_ohm_m2": 10.7, "resistivity_times_mean_free_path_along_worst_axis_1e-16_ohm_m2": 13.9, "spin_polarisation_of_current_percent": 35}, "ground_state": {"method": "r²SCAN", "program": "dft", "energy_above_hull_meV_per_atom": 38, "magnetic_order": "ferromagnetic"}, "notes_on_the_results": {"notes": ["The plasma frequency is 4.44 eV in the ab plane and 4.25 along c, with a root mean square of 4.38.", "The resistivity times λ is 10.7 × 10⁻¹⁶ Ω m² in the ab plane and 13.9 along c, with a harmonic mean of 11.6.", "The mean plasma frequency is 3.60 eV for the majority spin and 2.49 eV for the minority spin, which add in squares. In these sums the two spins have 0.20 and 0.35 states per eV and atom, with root-mean-square velocities of 5.36 and 2.76 × 10⁵ m/s. With one relaxation time, the current's spin polarisation is 35%, in favour of the majority spin."]}, "run_times": {"this_property": ["r²SCAN single point with band energies, 3 runs (12 atoms, 726 k-points, spin-polarised): from 18 s (bands at 60 k-points) to 45 s (bands at 320 k-points) on 16 vCPUs (AMD EPYC), summing to 90 s.", "BoltzTraP2, band interpolation and Boltzmann transport, 2 runs (12 atoms, 20 bands): 26 s (156 irreducible k-points) and 36 s (60 irreducible k-points) on 4 vCPUs (AMD EPYC).", "Together these used 28 vCPU-minutes."]}}